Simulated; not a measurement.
{"material": "amorphous Ta₀.₆Nb₀.₄O₂.₅ on 4H-SiC", "family": "amorphous insulators on GaN and silicon carbide", "design": {"channel": "4H-SiC", "host": "Ta", "guest": "Nb", "share": 0.4, "nitrogen": 0}, "what": "one periodic stack of amorphous Ta₀.₆Nb₀.₄O₂.₅ and 4H-SiC(0001), with two interfaces", "formula": "Nb10Ta16C120H24O77Si120", "method": "Quenched from the melt with the learned potential PET-MAD, and partly relaxed in r²SCAN with the channel's inner planes held. The barriers use this stack's line-up, HSE06 edges for the channel, and dielectric-dependent PBE0 edges for the vibrating glass. The channel is two mirrored halves, whose backs are capped with hydrogen and face each other across a gap.", "check_against_measurements": {"summary": "Barriers for holes were compared with 18 photoemission values from three groups, mostly of simple oxides on GaN. A change of insulator within one group's values was 0.63 eV off, against 1.03 eV for predicting no change, but among the metal oxides alone it was hardly better than predicting no change. Barriers for electrons failed the same check (1.6 eV off, no better than no change), and oxynitrides, the interface's own dipole and the other properties are unchecked.", "properties": {"barrier for holes": {"bar": "missed, with an error in a change of 0.63 eV, where 0.5 was allowed and predicting no change gives 1.03", "least_change_taken_as_resolved": "0.65 eV"}}, "failed": {"barrier for electrons": "an error in a change of 1.63 eV, against a bar of 0.50 and 1.60 for predicting no change"}}, "known_limit": "Against 12 measured cases on GaN and SiC, ten of this method's conduction edges were within about 0.8 eV, as often high as low. MgO's was about 3 eV too low, and that of an oxide of Al and Ti 1.5 eV too high. So a change in the barrier for electrons between insulators was no better than predicting none.", "caveats": ["By our own rule, a cell is partly crystallised if its cations' strongest Bragg peak is over half a perfect crystal's. Glassy ones have 0.15 to 0.4 of it, and some lie between.", "The hybrid's gaps of these glasses can miss those of real films by about 2 eV either way. Silica's is 9.9 eV against a measured 8.9 (Afanas'ev and Stesmans, 2000), and MgO's barriers on GaN are 2.3 eV for holes and 0.1 for electrons, against a measured 1.2 and 2.8 (Supardan and colleagues, 2019)."], "quench_ps": 13.8, "partly_crystallised": false, "strongest_bragg_peak_of_the_cations": 0.29, "barriers_ev": {"electrons": 0.091, "holes": 2.193}, "r2scan_gap_at_one_k_point_ev": 2.259, "largest_force_left_ev_angstrom": 0.074, "structure_from_learned_potential": {"lattice_angstrom": [[9.228, 5.328, 0.0], [-9.228, 5.328, 0.0], [0.0, 0.0, 46.12]], "sites_fractional": [["Si", 0.0033, 0.5042, 0.5936], ["Si", 0.1683, 0.8329, 0.594], ["Si", 0.0038, 0.0055, 0.5947], ["Si", 0.1692, 0.335, 0.594], ["Si", 0.3417, 0.6723, 0.5958], ["Si", 0.3382, 0.1702, 0.5951], ["Si", 0.5036, 0.4956, 0.5969], ["Si", 0.6677, 0.8386, 0.5951], ["Si", 0.5005, 0.0008, 0.5924], ["Si", 0.6715, 0.3328, 0.5927], ["Si", 0.8349, 0.6687, 0.5941], ["Si", 0.8355, 0.1705, 0.5941], ["C", 0.1724, 0.6683, 0.5809], ["C", 0.3328, 0.0013, 0.5809], ["C", 0.1709, 0.1688, 0.5806], ["C", 0.3391, 0.5027, 0.5826], ["C", 0.5027, 0.835, 0.5797], ["C", 0.5042, 0.3341, 0.5805], ["C", 0.667, 0.6681, 0.5828], ["C", 0.8357, 0.0028, 0.5812], ["C", 0.6689, 0.1664, 0.5796], ["C", 0.8358, 0.5031, 0.5801], ["C", 0.0015, 0.8359, 0.5812], ["C", 0.0023, 0.3367, 0.5805], ["Si", 0.1681, 0.6669, 0.5398], ["Si", 0.3328, 0.0003, 0.5397], ["Si", 0.1675, 0.1669, 0.5398], ["Si", 0.3348, 0.5008, 0.5406], ["Si", 0.5003, 0.8332, 0.5394], ["Si", 0.5003, 0.3336, 0.5398], ["Si", 0.6661, 0.6666, 0.5405], ["Si", 0.8335, 0.0004, 0.54], ["Si", 0.6671, 0.1664, 0.5391], ["Si", 0.8336, 0.5007, 0.5394], ["Si", 0.0001, 0.834, 0.5399], ["Si", 0.0003, 0.3339, 0.5396], ["C", 0.1667, 0.5, 0.5261], ["C", 0.3333, 0.8333, 0.5261], ["C", 0.1667, 1.0, 0.5261], ["C", 0.3333, 0.3333, 0.5261], ["C", 0.5, 0.6667, 0.5261], ["C", 0.5, 0.1667, 0.5261], ["C", 0.6667, 0.5, 0.5261], ["C", 0.8333, 0.8333, 0.5261], ["C", 0.6667, 1.0, 0.5261], ["C", 0.8333, 0.3333, 0.5261], ["C", 0.0, 0.6667, 0.5261], ["C", 0.0, 0.1667, 0.5261], ["Si", 0.1667, 0.5, 0.485], ["Si", 0.3333, 0.8333, 0.485], ["Si", 0.1667, 1.0, 0.485], ["Si", 0.3333, 0.3333, 0.485], ["Si", 0.5, 0.6667, 0.485], ["Si", 0.5, 0.1667, 0.485], ["Si", 0.6667, 0.5, 0.485], ["Si", 0.8333, 0.8333, 0.485], ["Si", 0.6667, 1.0, 0.485], ["Si", 0.8333, 0.3333, 0.485], ["Si", 0.0, 0.6667, 0.485], ["Si", 0.0, 0.1667, 0.485], ["C", 0.1667, 0.6667, 0.4713], ["C", 0.3333, 0.0, 0.4713], ["C", 0.1667, 0.1667, 0.4713], ["C", 0.3333, 0.5, 0.4713], ["C", 0.5, 0.8333, 0.4713], ["C", 0.5, 0.3333, 0.4713], ["C", 0.6667, 0.6667, 0.4713], ["C", 0.8333, 0.0, 0.4713], ["C", 0.6667, 0.1667, 0.4713], ["C", 0.8333, 0.5, 0.4713], ["C", 0.0, 0.8333, 0.4713], ["C", 0.0, 0.3333, 0.4713], ["Si", 0.1667, 0.6667, 0.4304], ["Si", 0.3333, 0.0, 0.4304], ["Si", 0.1667, 0.1667, 0.4304], ["Si", 0.3333, 0.5, 0.4304], ["Si", 0.5, 0.8333, 0.4304], ["Si", 0.5, 0.3333, 0.4304], ["Si", 0.6667, 0.6667, 0.4304], ["Si", 0.8333, 0.0, 0.4304], ["Si", 0.6667, 0.1667, 0.4304], ["Si", 0.8333, 0.5, 0.4304], ["Si", 0.0, 0.8333, 0.4304], ["Si", 0.0, 0.3333, 0.4304], ["C", 1.0, 0.5, 0.4169], ["C", 0.1667, 0.8333, 0.4169], ["C", 0.0, 0.0, 0.4169], ["C", 0.1667, 0.3333, 0.4169], ["C", 0.3333, 0.6667, 0.4169], ["C", 0.3333, 0.1667, 0.4169], ["C", 0.5, 0.5, 0.4169], ["C", 0.6667, 0.8333, 0.4169], ["C", 0.5, 1.0, 0.4169], ["C", 0.6667, 0.3333, 0.4169], ["C", 0.8333, 0.6667, 0.4169], ["C", 0.8333, 0.1667, 0.4169], ["Si", 1.0, 0.5, 0.3758], ["Si", 0.1667, 0.8333, 0.3758], ["Si", 0.0, 0.0, 0.3758], ["Si", 0.1667, 0.3333, 0.3758], ["Si", 0.3333, 0.6667, 0.3758], ["Si", 0.3333, 0.1667, 0.3758], ["Si", 0.5, 0.5, 0.3758], ["Si", 0.6667, 0.8333, 0.3758], ["Si", 0.5, 1.0, 0.3758], ["Si", 0.6667, 0.3333, 0.3758], ["Si", 0.8333, 0.6667, 0.3758], ["Si", 0.8333, 0.1667, 0.3758], ["C", 0.1667, 0.6667, 0.3621], ["C", 0.3333, 0.0, 0.3621], ["C", 0.1667, 0.1667, 0.3621], ["C", 0.3333, 0.5, 0.3621], ["C", 0.5, 0.8333, 0.3621], ["C", 0.5, 0.3333, 0.3621], ["C", 0.6667, 0.6667, 0.3621], ["C", 0.8333, 0.0, 0.3621], ["C", 0.6667, 0.1667, 0.3621], ["C", 0.8333, 0.5, 0.3621], ["C", 0.0, 0.8333, 0.3621], ["C", 0.0, 0.3333, 0.3621], ["H", 0.1667, 0.6667, 0.3389], ["H", 0.3333, 0.0, 0.3389], ["H", 0.1667, 0.1667, 0.3389], ["H", 0.3333, 0.5, 0.3389], ["H", 0.5, 0.8333, 0.3389], ["H", 0.5, 0.3333, 0.3389], ["H", 0.6667, 0.6667, 0.3389], ["H", 0.8333, 0.0, 0.3389], ["H", 0.6667, 0.1667, 0.3389], ["H", 0.8333, 0.5, 0.3389], ["H", 0.0, 0.8333, 0.3389], ["H", 0.0, 0.3333, 0.3389], ["Si", 0.996, 0.5001, 0.001], ["Si", 0.1651, 0.8376, 1.0], ["Si", 0.9981, 0.0005, 0.001], ["Si", 0.164, 0.3382, 0.0005], ["Si", 0.3305, 0.6675, 0.0003], ["Si", 0.3291, 0.1678, 0.0006], ["Si", 0.5016, 0.5097, 0.9974], ["Si", 0.667, 0.8363, 1.0], ["Si", 0.4944, 0.9976, 0.9996], ["Si", 0.6676, 0.3353, 0.9999], ["Si", 0.8322, 0.6633, 0.9988], ["Si", 0.8332, 0.1634, 0.9994], ["C", 0.1645, 0.669, 0.0134], ["C", 0.3316, 0.0023, 0.0142], ["C", 0.1639, 0.1697, 0.0138], ["C", 0.3339, 0.5026, 0.0133], ["C", 0.4984, 0.8331, 0.0135], ["C", 0.4989, 0.3378, 0.0115], ["C", 0.6681, 0.6691, 0.0128], ["C", 0.8322, 0.9994, 0.0144], ["C", 0.6646, 0.1651, 0.0122], ["C", 0.8318, 0.5002, 0.0146], ["C", 0.9975, 0.8327, 0.0133], ["C", 0.9962, 0.3334, 0.014], ["Si", 0.1663, 0.6673, 0.0545], ["Si", 0.3331, 0.0003, 0.0547], ["Si", 0.1661, 0.1673, 0.0547], ["Si", 0.3341, 0.5006, 0.0543], ["Si", 0.4998, 0.8332, 0.0544], ["Si", 0.4999, 0.3348, 0.0537], ["Si", 0.6669, 0.6669, 0.054], ["Si", 0.833, 0.9997, 0.0548], ["Si", 0.6664, 0.1663, 0.0539], ["Si", 0.8331, 0.5002, 0.0548], ["Si", 0.9993, 0.8327, 0.0544], ["Si", 0.999, 0.333, 0.0546], ["C", 0.1667, 0.5, 0.0681], ["C", 0.3333, 0.8333, 0.0681], ["C", 0.1667, 1.0, 0.0681], ["C", 0.3333, 0.3333, 0.0681], ["C", 0.5, 0.6667, 0.0681], ["C", 0.5, 0.1667, 0.0681], ["C", 0.6667, 0.5, 0.0681], ["C", 0.8333, 0.8333, 0.0681], ["C", 0.6667, 1.0, 0.0681], ["C", 0.8333, 0.3333, 0.0681], ["C", 0.0, 0.6667, 0.0681], ["C", 0.0, 0.1667, 0.0681], ["Si", 0.1667, 0.5, 0.1092], ["Si", 0.3333, 0.8333, 0.1092], ["Si", 0.1667, 1.0, 0.1092], ["Si", 0.3333, 0.3333, 0.1092], ["Si", 0.5, 0.6667, 0.1092], ["Si", 0.5, 0.1667, 0.1092], ["Si", 0.6667, 0.5, 0.1092], ["Si", 0.8333, 0.8333, 0.1092], ["Si", 0.6667, 1.0, 0.1092], ["Si", 0.8333, 0.3333, 0.1092], ["Si", 0.0, 0.6667, 0.1092], ["Si", 0.0, 0.1667, 0.1092], ["C", 0.1667, 0.6667, 0.1229], ["C", 0.3333, 0.0, 0.1229], ["C", 0.1667, 0.1667, 0.1229], ["C", 0.3333, 0.5, 0.1229], ["C", 0.5, 0.8333, 0.1229], ["C", 0.5, 0.3333, 0.1229], ["C", 0.6667, 0.6667, 0.1229], ["C", 0.8333, 0.0, 0.1229], ["C", 0.6667, 0.1667, 0.1229], ["C", 0.8333, 0.5, 0.1229], ["C", 0.0, 0.8333, 0.1229], ["C", 0.0, 0.3333, 0.1229], ["Si", 0.1667, 0.6667, 0.1638], ["Si", 0.3333, 0.0, 0.1638], ["Si", 0.1667, 0.1667, 0.1638], ["Si", 0.3333, 0.5, 0.1638], ["Si", 0.5, 0.8333, 0.1638], ["Si", 0.5, 0.3333, 0.1638], ["Si", 0.6667, 0.6667, 0.1638], ["Si", 0.8333, 0.0, 0.1638], ["Si", 0.6667, 0.1667, 0.1638], ["Si", 0.8333, 0.5, 0.1638], ["Si", 0.0, 0.8333, 0.1638], ["Si", 0.0, 0.3333, 0.1638], ["C", 1.0, 0.5, 0.1773], ["C", 0.1667, 0.8333, 0.1773], ["C", 0.0, 0.0, 0.1773], ["C", 0.1667, 0.3333, 0.1773], ["C", 0.3333, 0.6667, 0.1773], ["C", 0.3333, 0.1667, 0.1773], ["C", 0.5, 0.5, 0.1773], ["C", 0.6667, 0.8333, 0.1773], ["C", 0.5, 1.0, 0.1773], ["C", 0.6667, 0.3333, 0.1773], ["C", 0.8333, 0.6667, 0.1773], ["C", 0.8333, 0.1667, 0.1773], ["Si", 1.0, 0.5, 0.2184], ["Si", 0.1667, 0.8333, 0.2184], ["Si", 0.0, 0.0, 0.2184], ["Si", 0.1667, 0.3333, 0.2184], ["Si", 0.3333, 0.6667, 0.2184], ["Si", 0.3333, 0.1667, 0.2184], ["Si", 0.5, 0.5, 0.2184], ["Si", 0.6667, 0.8333, 0.2184], ["Si", 0.5, 1.0, 0.2184], ["Si", 0.6667, 0.3333, 0.2184], ["Si", 0.8333, 0.6667, 0.2184], ["Si", 0.8333, 0.1667, 0.2184], ["C", 0.1667, 0.6667, 0.232], ["C", 0.3333, 0.0, 0.232], ["C", 0.1667, 0.1667, 0.232], ["C", 0.3333, 0.5, 0.232], ["C", 0.5, 0.8333, 0.232], ["C", 0.5, 0.3333, 0.232], ["C", 0.6667, 0.6667, 0.232], ["C", 0.8333, 0.0, 0.232], ["C", 0.6667, 0.1667, 0.232], ["C", 0.8333, 0.5, 0.232], ["C", 0.0, 0.8333, 0.232], ["C", 0.0, 0.3333, 0.232], ["H", 0.1667, 0.6667, 0.2552], ["H", 0.3333, 0.0, 0.2552], ["H", 0.1667, 0.1667, 0.2552], ["H", 0.3333, 0.5, 0.2552], ["H", 0.5, 0.8333, 0.2552], ["H", 0.5, 0.3333, 0.2552], ["H", 0.6667, 0.6667, 0.2552], ["H", 0.8333, 0.0, 0.2552], ["H", 0.6667, 0.1667, 0.2552], ["H", 0.8333, 0.5, 0.2552], ["H", 0.0, 0.8333, 0.2552], ["H", 0.0, 0.3333, 0.2552], ["O", 0.2543, 0.8949, 0.735], ["Ta", 0.5179, 0.6186, 0.8544], ["Ta", 0.2347, 0.3186, 0.8907], ["O", 0.6865, 0.3496, 0.965], ["O", 0.0949, 0.2364, 0.8006], ["O", 0.6555, 0.8523, 0.6305], ["Ta", 0.4227, 0.6295, 0.7758], ["O", 0.631, 0.7834, 0.7723], ["O", 0.7922, 0.1143, 0.9088], ["O", 0.269, 0.9518, 0.9148], ["O", 0.5606, 0.6045, 0.8955], ["O", 0.1516, 0.8122, 0.6294], ["O", 0.5108, 0.4705, 0.6322], ["O", 0.4666, 0.5951, 0.8133], ["Ta", 0.961, 0.1401, 0.8326], ["O", 0.9997, 0.9994, 0.9652], ["O", 0.3991, 0.4971, 0.747], ["O", 0.8212, 0.442, 0.8602], ["Ta", 0.2675, 0.3653, 0.717], ["O", 0.0653, 0.824, 0.6824], ["Nb", 0.7838, 0.2923, 0.661], ["O", 0.2171, 0.5007, 0.7008], ["Ta", 0.8531, 0.6225, 0.8662], ["O", 0.5931, 0.8555, 0.6914], ["O", 0.5122, 0.5462, 0.9622], ["O", 0.9949, 0.5183, 0.629], ["O", 0.5578, 0.9871, 0.8068], ["O", 0.1751, 0.6591, 0.921], ["Nb", 0.2599, 0.936, 0.6956], ["O", 0.8369, 0.026, 0.7421], ["O", 0.4156, 0.8042, 0.7639], ["O", 0.3602, 0.4377, 0.8601], ["O", 0.1606, 0.323, 0.6289], ["O", 0.2628, 0.0212, 0.8249], ["O", 0.1646, 0.2235, 0.6846], ["O", 0.014, 0.023, 0.9148], ["O", 0.0548, 0.3155, 0.7368], ["O", 0.6723, 0.8462, 0.9642], ["O", 0.704, 0.6391, 0.8471], ["O", 0.7511, 0.9843, 0.847], ["Ta", 0.0156, 0.4286, 0.7099], ["Nb", 0.5779, 0.968, 0.8463], ["O", 0.3034, 0.1523, 0.9655], ["Ta", 0.3243, 0.8355, 0.9369], ["O", 0.3616, 0.1265, 0.6855], ["Ta", 0.5356, 0.6807, 0.9304], ["Ta", 0.8208, 0.485, 0.9369], ["O", 0.1104, 0.7634, 0.7889], ["O", 0.1155, 0.2025, 0.861], ["O", 0.8799, 0.0522, 0.6833], ["O", 0.6486, 0.0929, 0.6716], ["O", 0.9902, 0.4978, 0.965], ["O", 0.9031, 0.2575, 0.855], ["Ta", 0.7296, 0.042, 0.7068], ["Nb", 0.0282, 0.1768, 0.6564], ["O", 0.0756, 0.3059, 0.9105], ["Ta", 0.8443, 0.0079, 0.9346], ["O", 0.6846, 0.3242, 0.6279], ["Nb", 0.9927, 0.6732, 0.6532], ["Nb", 0.0276, 0.1316, 0.7648], ["O", 0.036, 0.974, 0.7782], ["Ta", 0.7895, 0.2681, 0.8868], ["O", 0.6863, 0.3453, 0.91], ["Nb", 0.2011, 0.7242, 0.7604], ["O", 0.8425, 0.1425, 0.9647], ["O", 0.4289, 0.4079, 0.6923], ["O", 0.3546, 0.1827, 0.6303], ["O", 0.2023, 0.1988, 0.7426], ["O", 0.8362, 0.092, 0.7938], ["O", 0.368, 0.699, 0.6314], ["O", 0.6025, 0.1232, 0.8692], ["Ta", 0.6595, 0.9707, 0.7723], ["O", 0.0066, 0.0237, 0.6302], ["O", 0.9868, 0.334, 0.6696], ["O", 0.3194, 0.5103, 0.9171], ["O", 0.7304, 0.8311, 0.9164], ["O", 0.3199, 0.6665, 0.9645], ["O", 0.9383, 0.4196, 0.9155], ["O", 0.4961, 0.9954, 0.6276], ["O", 0.1711, 0.8533, 0.9641], ["O", 0.8423, 0.1843, 0.6297], ["O", 0.0581, 0.5923, 0.7342], ["O", 0.466, 0.9731, 0.9648], ["O", 0.2934, 0.2097, 0.9116], ["O", 0.2218, 0.57, 0.7789], ["O", 0.6103, 0.0417, 0.7399], ["O", 0.0184, 0.748, 0.8459], ["O", 0.4708, 0.8119, 0.9188], ["O", 0.8139, 0.2639, 0.7081], ["O", 0.9232, 0.5187, 0.6812], ["Nb", 0.4729, 0.3189, 0.6617], ["O", 0.345, 0.8441, 0.6782], ["O", 0.4699, 0.7687, 0.8581], ["Ta", 0.5108, 0.8655, 0.6539], ["Ta", 0.0861, 0.9002, 0.8149], ["O", 0.9664, 0.966, 0.8328], ["O", 0.8455, 0.6696, 0.6307], ["O", 0.1573, 0.3583, 0.9657], ["Nb", 0.1339, 0.4722, 0.9352], ["Nb", 0.176, 0.0371, 0.9354], ["O", 0.8681, 0.6375, 0.9065], ["O", 0.6416, 0.3456, 0.6777], ["O", 0.8324, 0.6403, 0.9637]]}, "structure_after_r2scan": {"lattice_angstrom": [[9.228, 5.328, 0.0], [-9.228, 5.328, 0.0], [0.0, 0.0, 46.12]], "sites_fractional": [["Si", 0.0035, 0.503, 0.5933], ["Si", 0.1666, 0.8308, 0.594], ["Si", 0.0025, 0.003, 0.5943], ["Si", 0.1672, 0.3328, 0.5941], ["Si", 0.34, 0.6702, 0.5954], ["Si", 0.3366, 0.1677, 0.5951], ["Si", 0.5016, 0.4927, 0.5973], ["Si", 0.6668, 0.8364, 0.5948], ["Si", 0.4996, 0.9991, 0.5923], ["Si", 0.6728, 0.332, 0.5923], ["Si", 0.834, 0.6668, 0.5939], ["Si", 0.8346, 0.1678, 0.5939], ["C", 0.1719, 0.6674, 0.5807], ["C", 0.3318, 0.9993, 0.581], ["C", 0.17, 0.1675, 0.5806], ["C", 0.3374, 0.5003, 0.5827], ["C", 0.5019, 0.8336, 0.5796], ["C", 0.5039, 0.3323, 0.5808], ["C", 0.6655, 0.6657, 0.583], ["C", 0.8348, 0.0006, 0.581], ["C", 0.6679, 0.1644, 0.5795], ["C", 0.8361, 0.5025, 0.5798], ["C", 0.0005, 0.8343, 0.5811], ["C", 0.0012, 0.3349, 0.5805], ["Si", 0.1681, 0.6668, 0.5397], ["Si", 0.3325, 0.9998, 0.5398], ["Si", 0.1674, 0.1666, 0.5398], ["Si", 0.3345, 0.5002, 0.5406], ["Si", 0.5001, 0.833, 0.5393], ["Si", 0.5003, 0.3332, 0.5399], ["Si", 0.6658, 0.666, 0.5405], ["Si", 0.8333, 0.0001, 0.5398], ["Si", 0.6669, 0.1659, 0.5391], ["Si", 0.8338, 0.5006, 0.5393], ["Si", 0.0, 0.8337, 0.5398], ["Si", 0.0001, 0.3336, 0.5396], ["C", 0.1667, 0.5, 0.5261], ["C", 0.3333, 0.8333, 0.5261], ["C", 0.1667, 1.0, 0.5261], ["C", 0.3333, 0.3333, 0.5261], ["C", 0.5, 0.6667, 0.5261], ["C", 0.5, 0.1667, 0.5261], ["C", 0.6667, 0.5, 0.5261], ["C", 0.8333, 0.8333, 0.5261], ["C", 0.6667, 1.0, 0.5261], ["C", 0.8333, 0.3333, 0.5261], ["C", 0.0, 0.6667, 0.5261], ["C", 0.0, 0.1667, 0.5261], ["Si", 0.1667, 0.5, 0.485], ["Si", 0.3333, 0.8333, 0.485], ["Si", 0.1667, 1.0, 0.485], ["Si", 0.3333, 0.3333, 0.485], ["Si", 0.5, 0.6667, 0.485], ["Si", 0.5, 0.1667, 0.485], ["Si", 0.6667, 0.5, 0.485], ["Si", 0.8333, 0.8333, 0.485], ["Si", 0.6667, 1.0, 0.485], ["Si", 0.8333, 0.3333, 0.485], ["Si", 0.0, 0.6667, 0.485], ["Si", 0.0, 0.1667, 0.485], ["C", 0.1667, 0.6667, 0.4713], ["C", 0.3333, 0.0, 0.4713], ["C", 0.1667, 0.1667, 0.4713], ["C", 0.3333, 0.5, 0.4713], ["C", 0.5, 0.8333, 0.4713], ["C", 0.5, 0.3333, 0.4713], ["C", 0.6667, 0.6667, 0.4713], ["C", 0.8333, 0.0, 0.4713], ["C", 0.6667, 0.1667, 0.4713], ["C", 0.8333, 0.5, 0.4713], ["C", 0.0, 0.8333, 0.4713], ["C", 0.0, 0.3333, 0.4713], ["Si", 0.1667, 0.6667, 0.4304], ["Si", 0.3333, 0.0, 0.4304], ["Si", 0.1667, 0.1667, 0.4304], ["Si", 0.3333, 0.5, 0.4304], ["Si", 0.5, 0.8333, 0.4304], ["Si", 0.5, 0.3333, 0.4304], ["Si", 0.6667, 0.6667, 0.4304], ["Si", 0.8333, 0.0, 0.4304], ["Si", 0.6667, 0.1667, 0.4304], ["Si", 0.8333, 0.5, 0.4304], ["Si", 0.0, 0.8333, 0.4304], ["Si", 0.0, 0.3333, 0.4304], ["C", 1.0, 0.5, 0.4169], ["C", 0.1667, 0.8333, 0.4169], ["C", 0.0, 0.0, 0.4169], ["C", 0.1667, 0.3333, 0.4169], ["C", 0.3333, 0.6667, 0.4169], ["C", 0.3333, 0.1667, 0.4169], ["C", 0.5, 0.5, 0.4169], ["C", 0.6667, 0.8333, 0.4169], ["C", 0.5, 1.0, 0.4169], ["C", 0.6667, 0.3333, 0.4169], ["C", 0.8333, 0.6667, 0.4169], ["C", 0.8333, 0.1667, 0.4169], ["Si", 1.0, 0.5, 0.3758], ["Si", 0.1667, 0.8333, 0.3758], ["Si", 0.0, 0.0, 0.3758], ["Si", 0.1667, 0.3333, 0.3758], ["Si", 0.3333, 0.6667, 0.3758], ["Si", 0.3333, 0.1667, 0.3758], ["Si", 0.5, 0.5, 0.3758], ["Si", 0.6667, 0.8333, 0.3758], ["Si", 0.5, 1.0, 0.3758], ["Si", 0.6667, 0.3333, 0.3758], ["Si", 0.8333, 0.6667, 0.3758], ["Si", 0.8333, 0.1667, 0.3758], ["C", 0.1667, 0.6667, 0.3621], ["C", 0.3333, 0.0, 0.3621], ["C", 0.1667, 0.1667, 0.3621], ["C", 0.3333, 0.5, 0.3621], ["C", 0.5, 0.8333, 0.3621], ["C", 0.5, 0.3333, 0.3621], ["C", 0.6667, 0.6667, 0.3621], ["C", 0.8333, 0.0, 0.3621], ["C", 0.6667, 0.1667, 0.3621], ["C", 0.8333, 0.5, 0.3621], ["C", 0.0, 0.8333, 0.3621], ["C", 0.0, 0.3333, 0.3621], ["H", 0.1667, 0.6667, 0.3389], ["H", 0.3333, 0.0, 0.3389], ["H", 0.1667, 0.1667, 0.3389], ["H", 0.3333, 0.5, 0.3389], ["H", 0.5, 0.8333, 0.3389], ["H", 0.5, 0.3333, 0.3389], ["H", 0.6667, 0.6667, 0.3389], ["H", 0.8333, 0.0, 0.3389], ["H", 0.6667, 0.1667, 0.3389], ["H", 0.8333, 0.5, 0.3389], ["H", 0.0, 0.8333, 0.3389], ["H", 0.0, 0.3333, 0.3389], ["Si", 0.9955, 0.4982, 0.001], ["Si", 0.1642, 0.8355, 0.0001], ["Si", 0.9972, 0.9984, 0.0013], ["Si", 0.1634, 0.3368, 0.0006], ["Si", 0.331, 0.6661, 0.0003], ["Si", 0.3279, 0.1657, 0.0006], ["Si", 0.5008, 0.5074, 0.9978], ["Si", 0.6659, 0.8347, 0.0003], ["Si", 0.4938, 0.996, 0.9996], ["Si", 0.6668, 0.333, 0.9999], ["Si", 0.8313, 0.6611, 0.9989], ["Si", 0.8327, 0.1614, 0.9994], ["C", 0.1643, 0.6672, 0.0131], ["C", 0.331, 0.0009, 0.0141], ["C", 0.1634, 0.1685, 0.0137], ["C", 0.3333, 0.501, 0.0133], ["C", 0.4978, 0.832, 0.0136], ["C", 0.4982, 0.3357, 0.0113], ["C", 0.6675, 0.6676, 0.0128], ["C", 0.8317, 0.9978, 0.0145], ["C", 0.6641, 0.1634, 0.0121], ["C", 0.8311, 0.4982, 0.0146], ["C", 0.9969, 0.8308, 0.0132], ["C", 0.9956, 0.3319, 0.0139], ["Si", 0.1662, 0.6669, 0.0544], ["Si", 0.3329, 0.0, 0.0547], ["Si", 0.1659, 0.1672, 0.0547], ["Si", 0.3339, 0.5003, 0.0544], ["Si", 0.4996, 0.8329, 0.0545], ["Si", 0.4997, 0.3342, 0.0537], ["Si", 0.667, 0.6667, 0.054], ["Si", 0.8329, 0.9994, 0.0549], ["Si", 0.6663, 0.1658, 0.0539], ["Si", 0.833, 0.4997, 0.0548], ["Si", 0.999, 0.8323, 0.0544], ["Si", 0.9987, 0.3326, 0.0546], ["C", 0.1667, 0.5, 0.0681], ["C", 0.3333, 0.8333, 0.0681], ["C", 0.1667, 1.0, 0.0681], ["C", 0.3333, 0.3333, 0.0681], ["C", 0.5, 0.6667, 0.0681], ["C", 0.5, 0.1667, 0.0681], ["C", 0.6667, 0.5, 0.0681], ["C", 0.8333, 0.8333, 0.0681], ["C", 0.6667, 1.0, 0.0681], ["C", 0.8333, 0.3333, 0.0681], ["C", 0.0, 0.6667, 0.0681], ["C", 0.0, 0.1667, 0.0681], ["Si", 0.1667, 0.5, 0.1092], ["Si", 0.3333, 0.8333, 0.1092], ["Si", 0.1667, 1.0, 0.1092], ["Si", 0.3333, 0.3333, 0.1092], ["Si", 0.5, 0.6667, 0.1092], ["Si", 0.5, 0.1667, 0.1092], ["Si", 0.6667, 0.5, 0.1092], ["Si", 0.8333, 0.8333, 0.1092], ["Si", 0.6667, 1.0, 0.1092], ["Si", 0.8333, 0.3333, 0.1092], ["Si", 0.0, 0.6667, 0.1092], ["Si", 0.0, 0.1667, 0.1092], ["C", 0.1667, 0.6667, 0.1229], ["C", 0.3333, 0.0, 0.1229], ["C", 0.1667, 0.1667, 0.1229], ["C", 0.3333, 0.5, 0.1229], ["C", 0.5, 0.8333, 0.1229], ["C", 0.5, 0.3333, 0.1229], ["C", 0.6667, 0.6667, 0.1229], ["C", 0.8333, 0.0, 0.1229], ["C", 0.6667, 0.1667, 0.1229], ["C", 0.8333, 0.5, 0.1229], ["C", 0.0, 0.8333, 0.1229], ["C", 0.0, 0.3333, 0.1229], ["Si", 0.1667, 0.6667, 0.1638], ["Si", 0.3333, 0.0, 0.1638], ["Si", 0.1667, 0.1667, 0.1638], ["Si", 0.3333, 0.5, 0.1638], ["Si", 0.5, 0.8333, 0.1638], ["Si", 0.5, 0.3333, 0.1638], ["Si", 0.6667, 0.6667, 0.1638], ["Si", 0.8333, 0.0, 0.1638], ["Si", 0.6667, 0.1667, 0.1638], ["Si", 0.8333, 0.5, 0.1638], ["Si", 0.0, 0.8333, 0.1638], ["Si", 0.0, 0.3333, 0.1638], ["C", 1.0, 0.5, 0.1773], ["C", 0.1667, 0.8333, 0.1773], ["C", 0.0, 0.0, 0.1773], ["C", 0.1667, 0.3333, 0.1773], ["C", 0.3333, 0.6667, 0.1773], ["C", 0.3333, 0.1667, 0.1773], ["C", 0.5, 0.5, 0.1773], ["C", 0.6667, 0.8333, 0.1773], ["C", 0.5, 1.0, 0.1773], ["C", 0.6667, 0.3333, 0.1773], ["C", 0.8333, 0.6667, 0.1773], ["C", 0.8333, 0.1667, 0.1773], ["Si", 1.0, 0.5, 0.2184], ["Si", 0.1667, 0.8333, 0.2184], ["Si", 0.0, 0.0, 0.2184], ["Si", 0.1667, 0.3333, 0.2184], ["Si", 0.3333, 0.6667, 0.2184], ["Si", 0.3333, 0.1667, 0.2184], ["Si", 0.5, 0.5, 0.2184], ["Si", 0.6667, 0.8333, 0.2184], ["Si", 0.5, 1.0, 0.2184], ["Si", 0.6667, 0.3333, 0.2184], ["Si", 0.8333, 0.6667, 0.2184], ["Si", 0.8333, 0.1667, 0.2184], ["C", 0.1667, 0.6667, 0.232], ["C", 0.3333, 0.0, 0.232], ["C", 0.1667, 0.1667, 0.232], ["C", 0.3333, 0.5, 0.232], ["C", 0.5, 0.8333, 0.232], ["C", 0.5, 0.3333, 0.232], ["C", 0.6667, 0.6667, 0.232], ["C", 0.8333, 0.0, 0.232], ["C", 0.6667, 0.1667, 0.232], ["C", 0.8333, 0.5, 0.232], ["C", 0.0, 0.8333, 0.232], ["C", 0.0, 0.3333, 0.232], ["H", 0.1667, 0.6667, 0.2552], ["H", 0.3333, 0.0, 0.2552], ["H", 0.1667, 0.1667, 0.2552], ["H", 0.3333, 0.5, 0.2552], ["H", 0.5, 0.8333, 0.2552], ["H", 0.5, 0.3333, 0.2552], ["H", 0.6667, 0.6667, 0.2552], ["H", 0.8333, 0.0, 0.2552], ["H", 0.6667, 0.1667, 0.2552], ["H", 0.8333, 0.5, 0.2552], ["H", 0.0, 0.8333, 0.2552], ["H", 0.0, 0.3333, 0.2552], ["O", 0.2507, 0.8787, 0.7356], ["Ta", 0.5184, 0.6059, 0.8552], ["Ta", 0.2338, 0.3092, 0.8909], ["O", 0.6849, 0.344, 0.9648], ["O", 0.083, 0.2242, 0.8002], ["O", 0.6541, 0.8486, 0.6303], ["Ta", 0.4118, 0.6097, 0.7768], ["O", 0.6206, 0.7618, 0.7721], ["O", 0.7903, 0.1078, 0.9091], ["O", 0.2686, 0.9457, 0.9147], ["O", 0.562, 0.6047, 0.8961], ["O", 0.146, 0.8088, 0.6294], ["O", 0.5038, 0.4636, 0.6327], ["O", 0.4569, 0.5783, 0.8142], ["Ta", 0.9548, 0.1293, 0.833], ["O", 0.9971, 0.9943, 0.9654], ["O", 0.383, 0.4749, 0.7482], ["O", 0.822, 0.4346, 0.8604], ["Ta", 0.2523, 0.351, 0.7173], ["O", 0.0603, 0.8087, 0.6832], ["Nb", 0.7771, 0.2853, 0.6607], ["O", 0.2039, 0.4891, 0.7018], ["Ta", 0.8539, 0.615, 0.8665], ["O", 0.5899, 0.8489, 0.6906], ["O", 0.5113, 0.5423, 0.9623], ["O", 0.0004, 0.5177, 0.6288], ["O", 0.551, 0.9671, 0.8077], ["O", 0.1748, 0.6536, 0.9211], ["Nb", 0.2537, 0.925, 0.6964], ["O", 0.8256, 0.0055, 0.7423], ["O", 0.4077, 0.7865, 0.7644], ["O", 0.3709, 0.4194, 0.8611], ["O", 0.1539, 0.3185, 0.629], ["O", 0.2611, 0.016, 0.8245], ["O", 0.1624, 0.2204, 0.683], ["O", 0.0136, 0.0173, 0.9148], ["O", 0.0403, 0.3002, 0.737], ["O", 0.669, 0.8446, 0.9645], ["O", 0.7036, 0.6277, 0.847], ["O", 0.7457, 0.9725, 0.848], ["Ta", 0.0021, 0.4167, 0.7109], ["Nb", 0.5708, 0.9527, 0.8474], ["O", 0.301, 0.1481, 0.9653], ["Ta", 0.3247, 0.8317, 0.9371], ["O", 0.3474, 0.1157, 0.6865], ["Ta", 0.5334, 0.6785, 0.9312], ["Ta", 0.8208, 0.48, 0.9375], ["O", 0.1026, 0.7516, 0.7898], ["O", 0.1125, 0.1978, 0.8606], ["O", 0.8789, 0.0482, 0.6844], ["O", 0.646, 0.0855, 0.6713], ["O", 0.9892, 0.495, 0.9648], ["O", 0.8969, 0.2471, 0.8547], ["Ta", 0.7239, 0.033, 0.7071], ["Nb", 0.0192, 0.169, 0.6555], ["O", 0.0742, 0.2997, 0.9102], ["Ta", 0.8442, 0.0032, 0.9352], ["O", 0.6987, 0.326, 0.6271], ["Nb", 0.9884, 0.6642, 0.6526], ["Nb", 0.0144, 0.1131, 0.765], ["O", 0.0286, 0.9599, 0.7789], ["Ta", 0.784, 0.2592, 0.8871], ["O", 0.6857, 0.34, 0.91], ["Nb", 0.1928, 0.7107, 0.7614], ["O", 0.8435, 0.1405, 0.9646], ["O", 0.4212, 0.4034, 0.694], ["O", 0.3476, 0.1757, 0.6305], ["O", 0.1832, 0.1778, 0.741], ["O", 0.8257, 0.0688, 0.7941], ["O", 0.3645, 0.6947, 0.631], ["O", 0.5995, 0.1125, 0.8697], ["Ta", 0.6481, 0.9485, 0.7726], ["O", 0.0026, 0.0183, 0.6299], ["O", 0.9779, 0.3261, 0.6702], ["O", 0.3181, 0.5042, 0.9165], ["O", 0.73, 0.8253, 0.9174], ["O", 0.3249, 0.6658, 0.9643], ["O", 0.9362, 0.4116, 0.9156], ["O", 0.4952, 0.9931, 0.6276], ["O", 0.1692, 0.8486, 0.964], ["O", 0.8412, 0.1764, 0.6298], ["O", 0.0461, 0.5787, 0.7357], ["O", 0.4651, 0.9707, 0.9646], ["O", 0.2897, 0.1998, 0.9119], ["O", 0.2118, 0.5564, 0.7801], ["O", 0.603, 0.0255, 0.7404], ["O", 0.0223, 0.7421, 0.847], ["O", 0.4705, 0.8096, 0.9181], ["O", 0.8013, 0.2526, 0.7088], ["O", 0.9094, 0.5056, 0.6811], ["Nb", 0.4543, 0.3105, 0.6626], ["O", 0.342, 0.8391, 0.6779], ["O", 0.4652, 0.753, 0.8585], ["Ta", 0.508, 0.8601, 0.6533], ["Ta", 0.084, 0.8914, 0.816], ["O", 0.9624, 0.9557, 0.8336], ["O", 0.8427, 0.6642, 0.6305], ["O", 0.1568, 0.3566, 0.9656], ["Nb", 0.1323, 0.4657, 0.9348], ["Nb", 0.1731, 0.0279, 0.9361], ["O", 0.8674, 0.6307, 0.9067], ["O", 0.6233, 0.3296, 0.6759], ["O", 0.831, 0.6358, 0.9638]]}, "definitions": "The barrier for holes is the channel's valence edge less the insulator's, and that for electrons is the insulator's conduction edge less the channel's. By our own rule, the glass's valence edge passes over one filled level for every 20 anions, which in oxides usually puts it 0.2 to 0.7 eV under the highest, and with nitrogen can put it further. Its conduction edge passes over up to as many empty levels that are spread over fewer than ten atoms.", "run_times": ["r²SCAN and HSE06 on the channel's crystal (8 atoms): 8 s on 16 vCPUs (Intel Xeon).", "melt, quench and vibrations of the glass with PET-MAD, 6 runs (98 atoms): 1,461 to 2,230 s each on 4 vCPUs (AMD EPYC).", "r²SCAN relaxation of the glass in the DFT code, 6 runs (98 atoms): 199 to 407 s each on 16 vCPUs (AMD EPYC).", "levels of the glass in the DFT code, once with HSE06 and twice with dielectric-dependent PBE0, 6 runs (98 atoms): 219 to 662 s each on 16 vCPUs (AMD EPYC, Intel Xeon).", "melt and quench of the insulator on the channel with PET-MAD, 10 runs (271 atoms): 981 to 1,884 s each on 16 vCPUs (AMD EPYC, Intel Xeon).", "r²SCAN relaxation of the stack in the DFT code, 10 runs (367 atoms): 191 to 363 s each on 16 vCPUs (AMD EPYC)."]}